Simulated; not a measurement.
{"formula": "Cs2CeI6", "space_group": "Fm-3m", "property": "electric field gradients and quadrupole couplings", "method": {"name": "r²SCAN+rVV10", "program": "dft", "known_error": "In our tests on 74 crystals, 83 quadrupole couplings of various elements lay typically 10% from the measured ones, and within 25% four times in five, though small ones can be far off."}, "notes": ["The gradients are for atoms at rest. Vzz is the tensor's principal value of largest size. A coupling is the size of eQVzz/h, for the isotope's tabulated quadrupole moment Q (Stone, IAEA, INDC(NDS)-0833, 2021).", "Spin–orbit coupling is left out, which can move the gradients at and beside Ce and I. In our tests it moved some heavy elements' by next to nothing, and Bi's in Bi₂Se₃ by over half.", "The remaining notes are on the crystal's structure and ground state.", "r²SCAN leaves the 4f electron of trivalent Ce at the Fermi level, which can make an insulator a metal. A partly filled 4f shell has several states in r²SCAN, and a calculation can end in one that is up to 0.1 eV per atom above the lowest.", "With spin–orbit coupling a gap in r²SCAN+rVV10 is usually too narrow, so it needn't be nearer the real one than the gap without."], "caution": "The crystal's structure or ground state is in some doubt; see the notes after the results.", "values": {"sites": {"Cs": {"Vzz_1e21_V_per_m2": 0.0}, "Ce": {"Vzz_1e21_V_per_m2": 0.0}, "I": {"Vzz_1e21_V_per_m2": 8.12, "asymmetry": 0.0, "Vzz_axis": "along ⟨100⟩ (towards a neighbouring Ce)", "isotope": "127I", "quadrupole_coupling_size_MHz": 135, "highest_NQR_line_MHz": 40.5}}}, "structure": {"cell": {"a": 11.815}, "sites": [["Cs", "8c", 0.25, 0.25, 0.25], ["Ce", "4a", 0, 0, 0], ["I", "24e", 0.2544, 0, 0]], "relaxed_in": "r²SCAN+rVV10", "starting_structure": "a calculated one, made by putting other elements into a structure from the Materials Project or the Crystallography Open Database and relaxing it with the learned potential PET-OMat"}, "ground_state": {"method": "r²SCAN+rVV10", "program": "dft", "energy_above_hull_meV_per_atom": 0, "magnetic_order": "none"}, "notes_on_the_results": {"notes": ["Among the atoms of I, Vzz lies along 3 different directions.", "By Löwdin's projections, I's p orbital along the axis of Vzz holds 1.68 electrons, and the two across it 1.79 each on average. These counts move charge from anions to cations, so they compare only between sites with like neighbours, and to about 0.03 electron. In our tests an imbalance of under 0.2 electron followed the gradient poorly.", "The remaining notes are on the crystal's structure and ground state.", "At its size, the gap in r²SCAN+rVV10 is typically 20 to 40% too narrow, by our tests, and can be under half the real one.", "Its Ce comes out tetravalent, with no moment, which is doubtful in a compound without N, O, F or Cl: in our tests Ce was trivalent in all 30 such compounds that had a gap and a measured structure, though most of their formulas ask for that. So the real crystal, if it exists, may have moments on Ce, and then a narrower gap or none, whatever the method's usual error."]}, "run_times": {"this_property": ["r²SCAN+rVV10 single point with electric field gradients (9 atoms, 5×5×5 k-mesh): 55 s on 4 vCPUs (Intel Xeon).", "r²SCAN+rVV10 single point (9 atoms, 5×5×5 k-mesh): 44 s on 4 vCPUs (Intel Xeon).", "Together these used 6.6 vCPU-minutes."]}}